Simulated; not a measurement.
{"formula": "PBr5", "space_group": "Pbcm", "property": "electric field gradients and quadrupole couplings", "method": {"name": "r²SCAN+rVV10", "program": "dft", "known_error": "In our tests on 74 crystals, 83 quadrupole couplings of various elements lay typically 10% from the measured ones, and within 25% four times in five, though small ones can be far off."}, "notes": ["The gradients are for atoms at rest. Vzz is the tensor's principal value of largest size. A coupling is the size of eQVzz/h, for the isotope's tabulated quadrupole moment Q (Stone, IAEA, INDC(NDS)-0833, 2021). A site's number counts its element's sites in the structure's order.", "The remaining notes are on the crystal's structure and ground state.", "The gap of a halide in r²SCAN+rVV10 is typically 25 to 35% too narrow, by our tests."], "caution": "The crystal's structure or ground state is in some doubt; see the notes after the results.", "structure": {"cell": {"a": 5.62, "b": 17.193, "c": 8.104}, "sites": [["P", "4d", 0.0317, 0.1365, 0.25], ["Br", "4d", 0.1658, 0.7464, 0.25], ["Br", "4d", 0.2154, 0.5398, 0.25], ["Br", "4d", 0.3914, 0.9076, 0.25], ["Br", "8e", 0.2594, 0.1289, 0.0324]], "relaxed_in": "r²SCAN+rVV10", "starting_structure": "a measured one from the Crystallography Open Database"}, "values": {"sites": {"P": {"Vzz_1e21_V_per_m2": -0.34, "asymmetry": 0.75}, "Br1": {"Vzz_1e21_V_per_m2": 74.9, "asymmetry": 0.0, "Vzz_axis": "towards a neighbouring P", "isotope": "79Br", "quadrupole_coupling_size_MHz": 559, "highest_NQR_line_MHz": 279}, "Br2": {"Vzz_1e21_V_per_m2": 74.5, "asymmetry": 0.01, "Vzz_axis": "towards a neighbouring P", "isotope": "79Br", "quadrupole_coupling_size_MHz": 556, "highest_NQR_line_MHz": 278}, "Br3": {"Vzz_1e21_V_per_m2": 7.34, "asymmetry": 0.06, "Vzz_axis": "towards a neighbouring Br", "isotope": "79Br", "quadrupole_coupling_size_MHz": 54.8, "highest_NQR_line_MHz": 27.4}, "Br4": {"Vzz_1e21_V_per_m2": 75.6, "asymmetry": 0.02, "Vzz_axis": "towards a neighbouring P", "isotope": "79Br", "quadrupole_coupling_size_MHz": 565, "highest_NQR_line_MHz": 282}}}, "ground_state": {"method": "r²SCAN+rVV10", "program": "dft", "energy_above_hull_meV_per_atom": 0, "magnetic_order": "none"}, "notes_on_the_results": {"notes": ["By Löwdin's projections, Br1's p orbital along the axis of Vzz holds 1.24 electrons, and the two across it 1.91 each on average; Br2's p orbital along the axis of Vzz holds 1.24 electrons, and the two across it 1.90 each on average; Br4's p orbital along the axis of Vzz holds 1.23 electrons, and the two across it 1.91 each on average. These counts move charge from anions to cations, so they compare only between sites with like neighbours, and to about 0.03 electron. In our tests such counts followed large changes of a gradient, but not always those of about 10%.", "The remaining notes are on the crystal's structure and ground state.", "Learned potentials relaxed some other structures of this formula and put them higher, and DFT didn't calculate them, so one may still be lower."]}, "run_times": {"this_property": ["r²SCAN+rVV10 single point with electric field gradients (24 atoms, 60 k-points): 13 s on 16 vCPUs (AMD EPYC).", "r²SCAN+rVV10 single point (24 atoms, 60 k-points): 21 s on 16 vCPUs (AMD EPYC).", "Together these used 9.1 vCPU-minutes."]}}